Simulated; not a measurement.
{"formula": "CuSCN", "space_group": "R3m", "property": "lattice thermal conductivity", "of": {"temperature_K": 300}, "method": {"name": "the phonons' Boltzmann equation with three-phonon, four-phonon and isotope scattering, and wave-like tunnelling between branches, on forces from r²SCAN", "program": "The DFT code, phono3py 4.13 and FourPhonon 1.3, with our own scripts for the force constants", "known_error": "In our tests near 300 K, some in PBEsol, crystals that were too anharmonic for this method or had imaginary modes came out at 0.3 to 4 times the measured value."}, "notes": ["The crystal is taken as perfectly ordered, and any mixing of its elements on one kind of site, as in a solid solution, would usually lower the conductivity, and greatly if their masses differ widely.", "Wavevectors q are in the reciprocal axes of the conventional cell.", "The remaining notes are on the crystal's structure and ground state.", "r²SCAN puts Cu's and Ag's filled d levels too high, so such a compound's gap is typically 0.6 to 1.1 eV too narrow, and can close."], "caution": "Some of these results are doubtful; see the notes after them.", "structure": {"cell": {"a": 3.788, "c": 16.377}, "sites": [["Cu", "3a", 0, 0, 0], ["C", "3a", 0, 0, 0.1862], ["N", "3a", 0, 0, 0.115], ["S", "3a", 0, 0, 0.2876]], "relaxed_in": "r²SCAN", "starting_structure": "a calculated one from the Materials Project"}, "values": {"conductivity_W_per_m_K": null}, "ground_state": {"method": "r²SCAN", "program": "dft", "energy_above_hull_meV_per_atom": 286, "magnetic_order": "none"}, "notes_on_the_results": {"notes": ["The conductivity isn't settled, since the calculation gives its phonons a mean width of 9.4% of their frequencies, which is too wide for the method, whose limit is 8%. That width may be the method's error, since the crystal has stiff bonds, with phonons up to 2202 cm⁻¹, and where such bonds swing, as in a molecular ion, this method can overstate four-phonon scattering. Without four-phonon scattering, whose calculated rates are unsure once they are so high, the mean width would be 4.8%. The fitted force constants give no imaginary phonon.", "The solution itself came to 2.74 W/(m K), as a mean over directions. That and the figures below may be far off, and count as no values. In our tests, crystals that were too anharmonic mostly came out at 0.4 to 0.9 times their measured conductivities, but CuI at 4 times. The force constants were fitted to the forces in 150 randomly displaced supercells, with Born charges found by perturbation theory with r²SCAN.", "By direction, the solution came to 1.99 W/(m K) in the plane of a and b, and 4.24 along c.", "The heat capacity is 1.90 MJ/(m³ K). In displacements as large as classical thermal motion's, the cubic forces are 19% of the harmonic ones. The strongest bonds set that figure, which says little of a loosely held atom. Over all the modes, most of which carry little heat, the phonons' widths are on average 9.4% of their frequencies, and would be 4.8% without four-phonon scattering. Four-phonon collisions make 43% of the scattering of those that carry the heat.", "Half of the heat is carried by phonons below 41 cm⁻¹, and nine tenths below 99, in a spectrum that reaches 2202 and whose widest gap runs from 783 to 2169. Half is carried by free paths of over 21 nm, in modes that hold 1.0% of the heat capacity. Half is carried by phonons that are faster than 2.7 km/s, and half by those that live longer than 7.9 ps. These medians follow whichever modes still carry the heat, so more scattering can raise them. Those figures are of the mean over directions. In the worst one, half of the heat is carried by modes that hold 0.44% of the heat capacity, and the carriers' velocities have a median component that way of 1.6 km/s, and their lifetimes a median of 10 ps. In the best, those are 0.54%, 3.4 km/s and 5.5 ps.", "By frequency, in steps of 20 cm⁻¹ from zero, the shares of the heat are 10, 38, 20, 16, 5, 3 and 2%, with 4% above 140. By branch, counted from the lowest at each wavevector, the first 6 carry 23, 43, 28, 2, 1 and 1%, and the other 6 together 2%.", "These are the 8 modes with the largest shares of the heat on this mesh of 4,335 wavevectors, each with its number of equivalent wavevectors, its frequency, speed and lifetime, and their joint share: branch 3 at q = (1/17, 0, 0), ×6, 26 cm⁻¹, 4.2 km/s, 48 ps, 5.8%; branch 3 at q = (0, 1/17, 1/5), ×6, 38 cm⁻¹, 7.5 km/s, 9.9 ps, 3.0%; branch 2 at q = (1/17, 1/17, 1/5), ×12, 33 cm⁻¹, 4.3 km/s, 19 ps, 3.0%; branch 3 at q = (1/17, 0, 1/5), ×6, 39 cm⁻¹, 7.3 km/s, 9.0 ps, 2.5%; branch 1 at q = (1/17, 0, 0), ×6, 10 cm⁻¹, 1.7 km/s, 130 ps, 2.4%; branch 2 at q = (2/17, 1/17, 1/5), ×12, 37 cm⁻¹, 4.1 km/s, 15 ps, 1.9%; branch 3 at q = (0, 0, 1/5), ×2, 36 cm⁻¹, 8.6 km/s, 17 ps, 1.8%; branch 2 at q = (1/17, 0, 0), ×6, 12 cm⁻¹, 2.0 km/s, 66 ps, 1.8%. The modes nearest Γ also stand for the longer waves that the mesh misses, so their shares, and those of the lowest frequencies, depend on the mesh. The four-phonon rates are sampled at random, so the lifetime and share of a mode that is scattered mostly that way can be far off.", "It would be the same with one isotope of each element, and the same by relaxation times. Tunnelling between modes gives 7% of it, or 0.20 W/(m K), which is left out of the shares of the heat above. Our own correction for the longest sound waves, which phono3py's mesh samples poorly, gives 10% of the conductivity. In grains of 100 nm, whose walls scatter every phonon, it is 2.03 W/(m K), or 74% as much. Of the heat in those grains, tunnelling aside, half is carried below 53 cm⁻¹ and nine tenths below 117, and the lowest three branches carry 93%. With the bulk crystal's tunnelling, the conductivity within such a grain is 1.38 W/(m K) along a, 1.38 along b and 3.33 along c. Tunnelling isn't calculated again for the mean values with one isotope of each element and in grains, but is held at 0.20 W/(m K). No value is given without four-phonon scattering, since it came out over three times as high or unphysical, as can happen where a mode has almost no three-phonon decay on the mesh.", "By the fitted force constants, the lowest optical mode at Γ is 120 cm⁻¹, moving the atoms mostly perpendicular to c, with 50% of its kinetic energy on N, 30% on Cu and 20% on C; and the lowest mode of the waves that double the cell, at q = (0, 0, 3/2), is 30 cm⁻¹, moving the atoms mostly perpendicular to c, with 68% of its kinetic energy on Cu and 29% on S. Under 40 cm⁻¹ the fit can be off by tens of cm⁻¹, and can hide a weak instability.", "At 300 K its phonons are strongly damped. Heat then also shifts their frequencies, which is left out, and can change the value by a third or more. The widths and the four-phonon share may be too high, and the conductivity too low, since the crystal has stiff bonds, with phonons up to 2202 cm⁻¹, and where such bonds swing, as in a molecular ion, this method can overstate four-phonon scattering.", "A separate calculation of its harmonic spectrum, by frozen waves, found no imaginary mode at its own wavevectors."]}, "run_times": {"this_property": ["Drawing of randomly displaced supercells: 1 s on 4 vCPUs (Intel Xeon).", "r²SCAN single point, 150 runs: from 3 s (20 atoms, 2×2×2 k-mesh) to 42 s (32 atoms, 2×2×2 k-mesh) on 4 vCPUs, summing to 24 min.", "r²SCAN single point, 2 runs (32 atoms): 4 s (2×2×2 k-mesh) and 8 s (18 k-points) on 16 vCPUs.", "r²SCAN single point, 2 runs: 3 s (28 atoms, 12 k-points) and 3 s (24 atoms, 16 k-points) on one H100 GPU.", "r²SCAN DFPT permittivity and Born charges with their ground state (4 atoms, 196 k-points, further k-points of its own for the field's response): 30 s on 4 vCPUs (Intel Xeon Platinum 8375C).", "phono3py and FourPhonon, phonon Boltzmann transport with three-phonon scattering and randomly sampled four-phonon processes, after a fit of force constants to given forces (4 atoms, 4,335 three-phonon q-points): 3.4 min on 16 vCPUs (AMD EPYC).", "Together these used 2.6 vCPU-hours and 5 s of an H100."]}}